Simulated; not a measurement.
{"formula": "IrP3", "space_group": "Im-3", "property": "point defect", "of": {"defect": "N on P's site"}, "method": {"name": "HSE06 supercell at one k-point, with the atoms held where r²SCAN left them after a search in PBEsol, and corrected for its size", "program": "VASP 6.6.1, with our DFT code for the band gap and the permittivities, our DFT code for the step to the valence-band top, and pydefect 0.10.1 for the correction", "known_error": "This sort of defect wasn't checked systematically, but donors' levels deeper than 0.1 eV were 0.3 eV from measured ones on average, and anion vacancies' 0.5 eV. Any check of this hybrid's levels against measurement, here or in the notes, used r²SCAN's step from the supercell's highest filled level to the valence-band top. None was repeated with the hybrid's own step, which is used here. That step is calculated in our DFT code, and is taken to be the same in VASP."}, "notes": ["An electron that might trap itself beside it wasn't sought. Only the nearest neighbours are listed, so longer bonds may be left out."], "caution": "Some of these results are doubtful; see the notes after them.", "structure": {"cell": {"a": 8.043}, "sites": [["Ir", "8c", 0.25, 0.25, 0.25], ["P", "24g", 0, 0.1392, 0.3542]], "relaxed_in": "r²SCAN", "starting_structure": "a calculated one from the Materials Project"}, "values": {"host_band_gap_eV": 0.72, "stable_charges": [0, -1, -2], "transition_levels": [{"charges": "0/-1", "above_valence_band_eV": 0.19, "below_conduction_band_eV": 0.53}, {"charges": "-1/-2", "above_valence_band_eV": 0.47, "below_conduction_band_eV": 0.25}]}, "ground_state": {"method": "r²SCAN", "program": "our DFT code", "energy_above_hull_meV_per_atom": 0, "magnetic_order": "none"}, "notes_on_the_results": {"notes": ["Charges from +2 to −2 were calculated, in a supercell of 64 atoms whose images lie 11.4 Å apart. There, at one mean-value k-point, away from Γ, VASP relaxed 15 defect structures with PBEsol, and then, with r²SCAN, the best at each charge that the defect held. A relaxation stops, often at its first step in the second functional, once it is predicted to gain under 4 meV more in the first or 8 meV in the second, and that gain is counted. One that runs out of steps may have up to 50 meV left. The size correction (after Kumagai and Oba) uses a static permittivity of 15.9.", "VASP then ran HSE06 on three of the defect's structures and on the perfect cell, with the atoms held. Those are the states that were stable in r²SCAN or might become so, and the hybrid hasn't tested any other charge. The valence-band top is the perfect cell's highest level, moved by HSE06's own step from its k-point to the true top, and the gap of 0.7 eV is HSE06's by our DFT code. These values leave out spin–orbit coupling, which widens the ground state's gap by 0.06 eV. The step from the perfect cell's highest filled level to the valence-band top is 1.10 eV, by two HSE06 runs in our DFT code on r²SCAN's structures: the perfect supercell at its one k-point, and the crystal's own cell on a k-mesh. Having only one k-point shifts that level, usually downwards through the exact exchange, and counting the step from it cancels that error.", "As the Fermi level rises through the gap, the defect's charge goes from 0 to −1, then −2. (0/−1) lies 0.19 eV above the valence-band top and 0.53 eV below the conduction-band bottom. (−1/−2) lies 0.47 eV above the valence-band top and 0.25 eV below the conduction-band bottom. No positive state was found to be stable in the gap.", "Counting from the valence-band top, the study from r²SCAN's energies, in the same gap, has (0/−1) at 0.09 eV; (−1/−2) at 0.50 eV.", "At a charge of 0, it has 2 P at 1.84 to 1.93 Å and 2 Ir at 2.52 Å, where P had 2 P at 2.24 to 2.35 Å and 2 Ir at 2.35 Å, and lies 0.3 Å off the site. At a charge of −1, with one unpaired electron and 50% of the atoms' spin on one P, it has 1 P at 1.64 Å and 2 Ir at 2.27 Å, where P had 2 P at 2.24 to 2.35 Å and 2 Ir at 2.35 Å (of which 1 P is now 3.37 Å away), and lies 0.7 Å off the site. At a charge of −2, it has 1 P at 1.65 Å and 2 Ir at 2.27 Å, where P had 2 P at 2.24 to 2.35 Å and 2 Ir at 2.35 Å (of which 1 P is now 3.17 Å away), and lies 0.7 Å off the site.", "That near the conduction-band bottom, and at so high a charge, (−1/−2) may not lie in the gap at all, given the error of the correction for the cell's size.", "The remaining notes are on the crystal's structure and ground state.", "In r²SCAN, a gap as narrow as this crystal's is often half the real one, or less."]}, "run_times": {"this_property": ["Our DFT code, r²SCAN single point (16 atoms, 32 k-points): 8 s on 4 vCPUs (AMD EPYC).", "Our DFT code, HSE06 single point with band energies (16 atoms, 4×4×4 k-mesh, bands at 2 k-points): 63 s on 16 vCPUs (AMD EPYC).", "Our DFT code, r²SCAN single point with band energies (16 atoms, 5×5×5 k-mesh, bands at 4 k-points): 10 s on 4 vCPUs (AMD EPYC).", "Our DFT code, r²SCAN DFPT Γ-point phonons, permittivity and Born charges with their ground state (16 atoms, 6×6×6 k-mesh, further k-points of its own for the field's response): 79 s on 16 vCPUs (AMD EPYC).", "pydefect, finite-size charge corrections, 18 runs: 2 to 3 s each on 4 vCPUs (AMD EPYC), summing to 39 s.", "Our DFT code, HSE06 single point of the perfect supercell for the step to the valence-band top (64 atoms, 1 k-point): 23 s on 16 vCPUs (Intel Xeon).", "Our DFT code, HSE06 single point with band edges for the step to the valence-band top (16 atoms, 125 k-points): 42 s on 16 vCPUs (Intel Xeon).", "Its runs, timed or not, include those on the perfect crystal, and the semilocal search for the defect's structures."]}}